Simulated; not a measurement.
{"formula": "MnNiAs4", "space_group": "P2/m", "property": "orbital make-up of the electronic states", "method": {"name": "r²SCAN, with Löwdin's projections of the states", "program": "our DFT code", "known_error": "In our tests on 61 crystals, our DFT code and VASP agreed within 0.05 eV on a centre and 1 point on a share nine times in ten, but another choice of orbitals often changes a share by 10 to 60% of itself, and typically moves a centre by 0.1 eV, or by 0.3 for an early metal's d and 0.7 for a metal's p."}, "notes": ["Our DFT code projects the states on free atoms' orbitals, made orthogonal by Löwdin's method, and our own script averages over energy, so counts and shares are approximate.", "A shell's centre is the mean energy of the middle 80% of its filled states, over all its element's atoms, and its marks are the means around their 10% and 90% points. Its count includes its share of the bonds, so a formally empty shell has one too.", "Energies are from the Fermi level, and states are counted down to −12 eV, or −17 for As 4s and As 4p. A shell may have gaps between its marks, so its centre is a mean and needn't be a level. Weight in a distant band can pull a mark far out, and the centre too.", "Densities of states are of both spins, and are converged to about 5%, except beside narrow peaks and in dips. Those at the Fermi level are averaged over about 0.1 eV, so beside a steep edge they take in its tail.", "The rest of the states lies in shells that aren't named, such as most elements' outer s, or in no orbital, as between the atoms. Most metals' empty p shells aren't projected on, so their neighbours' counts and shares take in part of that weight.", "The remaining notes are on the crystal's structure and ground state.", "r²SCAN can give a metal moments that are too large, or that the real one lacks, and can choose the wrong order."], "caution": "The crystal's structure or ground state is in some doubt; see the notes after the results.", "values": {"filled_shells": {"Mn 3d": {"electrons_per_atom": 5.6, "centre_eV": -3.07, "lower_mark_eV": -4.7, "upper_mark_eV": -1.4}, "Ni 3d": {"electrons_per_atom": 8.7, "centre_eV": -2.8, "lower_mark_eV": -4.2, "upper_mark_eV": -1.7}, "As 4s": {"electrons_per_atom": 1.7, "centre_eV": -11.17, "lower_mark_eV": -13.3, "upper_mark_eV": -6.5}, "As 4p": {"electrons_per_atom": 3.5, "centre_eV": -3.55, "lower_mark_eV": -7.3, "upper_mark_eV": -1.2}}, "states_at_the_fermi_level_per_eV_per_atom": 0.37, "mean_states_per_eV_per_atom_in_ranges_from_the_fermi_level": {"−1.5 to 0 eV": 0.39, "−0.3 to 0 eV": 0.33, "0 to 0.3 eV": 0.38, "0 to 1.5 eV": 0.52}, "shares_at_the_fermi_level_percent": {"As 4p": 44, "Mn 3d": 27, "Ni 3d": 19, "As 4s": 6, "the rest": 5}, "states_at_the_fermi_level_per_eV_per_atom_of_its_element": {"Mn 3d": 0.6, "Ni 3d": 0.42, "As 4s": 0.036, "As 4p": 0.24}}, "structure": {"cell": {"a": 4.97, "b": 3.476, "c": 5.971, "beta": 90.11}, "sites": [["Mn", "1a", 0, 0, 0], ["Ni", "1h", 0.5, 0.5, 0.5], ["As", "2m", 0.2002, 0, 0.38], ["As", "2n", 0.315, 0.5, 0.8637]], "relaxed_in": "r²SCAN", "starting_structure": "a calculated one from the Open Quantum Materials Database"}, "ground_state": {"method": "r²SCAN", "program": "our DFT code", "energy_above_hull_meV_per_atom": 27, "magnetic_order": "antiferromagnetic"}, "notes_on_the_results": {"notes": ["Within 1.5 eV of the Fermi level the density of states, per eV and atom and averaged over about 0.1 eV, is highest (0.82) at +1.40 eV. Within 1.5 eV of the Fermi level it is lowest (0.24) at −0.50 eV.", "The remaining notes are on the crystal's structure and ground state.", "The crystal's relaxation moved far from the starting structure."]}, "run_times": {"this_property": ["Our DFT code, r²SCAN single point with density of states (12 atoms, 250 k-points, 1,539-point k-mesh for the density of states, spin-polarised): 65 s on 16 vCPUs (AMD EPYC)."]}}